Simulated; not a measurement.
{"formula": "C22H32N4O4", "space_group": "P-1", "property": "relaxed structure and formation energy", "method": {"name": "r²SCAN+rVV10", "program": "dft", "known_error": "On molecular and organic crystals with hydrogen in our tests, none with a Hubbard U, it put 14 formation energies 0.1 eV per atom below their measured enthalpies, and made volumes 5% too small, on average. Its competing phases and elements may have used any of our builds. Put on one zero, their energies agreed within 0.13 meV per atom in nine of ten, but about one magnetic run in fifty ended in another state."}, "notes": ["The hull is built from a list of measured and predicted phases of these elements, in the same method. Most of those were relaxed by a learned potential and then loosely by DFT, which in a few left the potential's cell as it was.", "The formation energy leaves out zero-point energy, which matters with so much hydrogen, and in our tests those of compounds rich in N–H bonds lay 0.06 to 0.19 eV per atom below their measured enthalpies.", "The cohesive energy is relative to free atoms, and not to free molecules.", "An organic compound can lie far above the hull and still keep, since its bonds change only over high barriers.", "The groups are judged by their atoms' distances, and leave out bonds to metals.", "A label such as C1 counts that element's sites, in the structure's order.", "The formation energy is relative to graphite, H₂ molecules, O₂ molecules and N₂ molecules.", "Our list of phases has no other structure of this formula, so none was compared.", "In a crystal of molecules, the gap in r²SCAN+rVV10 was typically 35 to 45% narrower than by G₀W₀ in our tests."], "values": {"formation_energy_eV_per_atom": -0.25, "energy_above_hull_meV_per_atom": 117, "cohesive_energy_eV_per_atom": 4.68, "band_gap_eV": 3.5, "gap_is_direct": true, "least_direct_gap_eV": 3.5, "density_g_per_cm3": 1.33, "volume_Å3_per_atom": 8.36, "magnetic_order": "none", "covalent_groups_of_non_metals_per_formula_unit": {"C8H9NO2": 2, "C6H14N2": 1}, "dimensions_of_bonding": 0, "is_polar": false, "nearest_neighbours_Å": {"H–N": 1.02, "H–O": 1.04, "C–H": 1.08, "C–O": 1.24, "C–C": 1.38}, "neighbours": {"C1": "2 C at 1.39 and 1.40 Å and 1 N at 1.42 Å", "C2, C4, C7 and C8": "1 H at 1.08 to 1.09 Å and 2 C at 1.38 to 1.40 Å (C–C–C 120 to 121°)", "C3": "3 H at 1.09 Å and 1 C at 1.50 Å", "C5": "1 O at 1.35 Å and 2 C at 1.40 Å", "C6": "1 O at 1.24 Å, 1 N at 1.35 Å and 1 C at 1.50 Å", "C9 and C10": "2 H at 1.09 to 1.10 Å (107° apart) and 2 C at 1.52 Å (C–C–C 110 to 111°)", "C11": "1 H at 1.10 Å, 1 N at 1.48 Å and 2 C at 1.52 Å", "H1, H3, H4, H5, H6, H7, H8, H10, H12, H14, H15 and H16": "1 C at 1.08 to 1.10 Å", "H2": "1 N at 1.02 Å, facing 1 O at 1.91 Å (N–H···O 180°)", "H9 and H13": "1 N at 1.02 Å, facing 1 O at 2.11 to 2.13 Å (N–H···O 158 to 165°)", "H11": "1 O at 1.04 Å, facing 1 N at 1.60 Å (O–H···N 171°)", "O1": "1 H at 1.04 Å and 1 C at 1.35 Å", "O2": "1 C at 1.24 Å", "N1": "1 H at 1.02 Å and 2 C at 1.35 and 1.42 Å (C–N–C 126°)", "N2": "2 H at 1.02 Å (108° apart) and 1 C at 1.48 Å"}, "lowest_mixture_of_other_formulas": [{"formula": "NH3·H2O", "space_group": "Pbca", "share_of_atoms": 0.452, "formation_energy_eV_per_atom": -0.675}, {"formula": "C", "share_of_atoms": 0.306}, {"formula": "CH4", "space_group": "I-43m", "share_of_atoms": 0.242, "formation_energy_eV_per_atom": -0.258, "structure_is_from": "the Materials Project"}], "energy_above_that_mixture_meV_per_atom": 117}, "structure": {"cell": {"a": 4.97, "b": 8.796, "c": 12.317, "alpha": 105.65, "beta": 91.33, "gamma": 89.87}, "sites": [["C", "2i", 0.0477, 0.366, 0.3183], ["C", "2i", 0.0898, 0.8737, 0.8204], ["C", "2i", 0.0774, 0.808, 0.4448], ["C", "2i", 0.1302, 0.7158, 0.7666], ["C", "2i", 0.1299, 0.0462, 0.2106], ["C", "2i", 0.1837, 0.6435, 0.3999], ["C", "2i", 0.2653, 0.2867, 0.3503], ["C", "2i", 0.3048, 0.128, 0.2972], ["C", "2i", 0.3482, 0.3596, 0.0071], ["C", "2i", 0.352, 0.5116, 0.1028], ["C", "2i", 0.3881, 0.3961, 0.8946], ["H", "2i", 0.1414, 0.1873, 0.552], ["H", "2i", 0.1998, 0.4398, 0.6233], ["H", "2i", 0.1493, 0.8805, 0.3919], ["H", "2i", 0.1598, 0.8575, 0.53], ["H", "2i", 0.1591, 0.2955, 0.0055], ["H", "2i", 0.2265, 0.9367, 0.8873], ["H", "2i", 0.1836, 0.5869, 0.0915], ["H", "2i", 0.2194, 0.4703, 0.8804], ["H", "2i", 0.2164, 0.1899, 0.8013], ["H", "2i", 0.3027, 0.655, 0.7899], ["H", "2i", 0.3419, 0.8476, 0.1776], ["H", "2i", 0.3258, 0.485, 0.1836], ["H", "2i", 0.4137, 0.274, 0.7279], ["H", "2i", 0.4017, 0.3477, 0.4175], ["H", "2i", 0.4753, 0.0669, 0.3221], ["H", "2i", 0.5108, 0.281, 0.0199], ["O", "2i", 0.1603, 0.8924, 0.157], ["O", "2i", 0.4294, 0.6196, 0.3912], ["N", "2i", -0.0029, 0.5279, 0.3691], ["N", "2i", 0.3945, 0.2479, 0.8031]], "relaxed_in": "r²SCAN+rVV10", "before_relaxation": {"source": "a measured one from the Crystallography Open Database", "space_group": "P-1", "cell": {"a": 5.017, "b": 8.891, "c": 12.756, "alpha": 106.21, "beta": 91.4, "gamma": 90.15}, "sites": [["C", "2i", 0.0629, 0.3678, 0.3183], ["C", "2i", 0.0744, 0.869, 0.8191], ["C", "2i", 0.1013, 0.8068, 0.4462], ["C", "2i", 0.1116, 0.7116, 0.766], ["C", "2i", 0.1386, 0.05, 0.2119], ["C", "2i", 0.2038, 0.643, 0.3991], ["C", "2i", 0.2739, 0.2876, 0.3504], ["C", "2i", 0.311, 0.1294, 0.2974], ["C", "2i", 0.3511, 0.3596, 0.0063], ["C", "2i", 0.3576, 0.5102, 0.1007], ["C", "2i", 0.385, 0.3969, 0.8974], ["H", "2i", 0.092, 0.1917, 0.551], ["H", "2i", 0.1571, 0.4405, 0.6193], ["H", "2i", 0.1597, 0.8742, 0.4026], ["H", "2i", 0.1769, 0.8481, 0.5194], ["H", "2i", 0.1811, 0.3022, 0.0053], ["H", "2i", 0.1916, 0.9225, 0.8783], ["H", "2i", 0.2067, 0.5756, 0.0918], ["H", "2i", 0.2325, 0.4631, 0.8852], ["H", "2i", 0.2354, 0.1973, 0.81], ["H", "2i", 0.2587, 0.657, 0.7874], ["H", "2i", 0.3177, 0.8594, 0.1739], ["H", "2i", 0.3407, 0.4826, 0.1696], ["H", "2i", 0.3892, 0.2791, 0.7465], ["H", "2i", 0.3919, 0.3403, 0.4094], ["H", "2i", 0.4576, 0.0744, 0.3197], ["H", "2i", 0.4992, 0.2891, 0.0151], ["O", "2i", 0.1645, 0.896, 0.1587], ["O", "2i", 0.4462, 0.6182, 0.3877], ["N", "2i", 0.015, 0.5293, 0.3701], ["N", "2i", 0.3892, 0.2496, 0.8074]]}}, "measured": ["Measured at 100 K: a = 5.017 Å, b = 8.891 Å, c = 12.756 Å, α = 106.21°, β = 91.40° and γ = 90.15° (Srirambhatla et al., Crystal Growth & Design, 2012; COD 4506701). The relaxed volume is 5.1% smaller. In the measured cell, the relaxed fractional coordinates put every atom but H within 0.13 Å of its measured place, and every H within 0.27 Å. A measured place of H is often rough, above all where it was found with X-rays, which hardly see H and put it too near the atom that it is bonded to."], "notes_on_the_results": {"notes": ["DFT reaches this structure both by itself and after a learned potential has taken the relaxation's first steps. No distortion of lower symmetry was looked for, except any that an order of spins or orbitals brings, so the crystal may be unstable against one.", "Its volume ends 5% smaller than in the measured structure from which it began. The calculation leaves out thermal and zero-point expansion.", "The strongest bonds, judged by their lengths, form separate C₆H₁₄N₂ and C₈H₉O₂N groups, and the shortest contact between those is H–N at 1.60 Å. Between atoms other than H it is O–N at 2.63 Å.", "No moments survive from a start with parallel spins.", "The band gap is direct, at the zone-boundary point k = (0, 0.5, 0). The valence bands are as high at the zone-boundary point k = (0, 0.5, −0.5), to within 0.01 eV. Here k is in the reciprocal axes of the conventional cell."]}, "run_times": {"relaxation_and_ground_state": ["The learned potential PET-MAD, first guess at the structure, which DFT may not use (62 atoms): 56 s on 4 vCPUs (AMD EPYC).", "r²SCAN+rVV10 single point, 2 runs (62 atoms, 24 k-points, spin-polarised): 15 s each on 16 vCPUs (AMD EPYC).", "r²SCAN+rVV10 relaxation, 4 runs (62 atoms): from 6 s (24 k-points, 2 steps) to 42 s (24 k-points, 13 steps) on 16 vCPUs (AMD EPYC), summing to 90 s.", "r²SCAN+rVV10 single point with band energies, 2 runs (62 atoms, 24 k-points): 14 s (bands at 18 k-points) and 21 s (bands at 81 k-points) on 16 vCPUs (AMD EPYC).", "Together these used 45 vCPU-minutes."]}}